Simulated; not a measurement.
{"formula": "La4SiO8", "space_group": "Pnma", "property": "point defect", "of": {"defect": "interstitial H"}, "method": {"name": "HSE06 supercell at one k-point, with the atoms held where r²SCAN left them after a search in PBEsol, and corrected for its size", "program": "VASP 6.6.1, with our DFT code for the band gap and the permittivities, and pydefect 0.10.1 for the correction", "known_error": "Hydrogen's levels were 0.09 eV from measured ones on average in eight semiconductors, though in wide gaps it came out deep where a shallow state is also seen."}, "notes": ["Charges from +1 to −1 were calculated, in a supercell of 104 atoms whose images lie 9.6 Å apart. There, at one mean-value k-point, away from Γ, VASP relaxed eleven defect structures with PBEsol, and then, with r²SCAN, the best at each charge that the defect held. A relaxation stops, often at its first step in the second functional, once it is predicted to gain under 4 meV more in the first or 8 meV in the second, and that gain is counted. One that runs out of steps may have up to 50 meV left. The size correction (after Kumagai and Oba) uses a static permittivity of 15.2 to 19.7 by axis.", "Only its likeliest places were calculated, so a lower one may have been missed. Only the nearest neighbours are listed, so longer bonds may be left out.", "The remaining notes are on the crystal's structure and ground state.", "The gap in r²SCAN is typically 20 to 30% too narrow, by our tests."], "caution": "Some of these results are doubtful; see the notes after them.", "values": {"host_band_gap_eV": 5.7, "stable_charges": [1, -1], "transition_levels": [{"charges": "+1/-1", "above_valence_band_eV": 3.44, "below_conduction_band_eV": 2.26}]}, "structure": {"cell": {"a": 18.127, "b": 7.642, "c": 5.795}, "sites": [["La", "4c", 0.0095, 0.25, 0.0124], ["La", "4c", 0.2185, 0.25, 0.0275], ["La", "8d", 0.1053, 0.0085, 0.514], ["Si", "4c", 0.3082, 0.25, 0.4927], ["O", "4c", 0.1166, 0.25, 0.2592], ["O", "4c", 0.1246, 0.25, 0.7688], ["O", "4c", 0.3386, 0.25, 0.7605], ["O", "4c", 0.3764, 0.25, 0.3014], ["O", "8d", 0.0043, 0.5148, 0.26], ["O", "8d", 0.2409, 0.5747, 0.9328]], "relaxed_in": "r²SCAN", "starting_structure": "a guess, made by putting other elements into another crystal's structure, and relaxing or resizing it with learned potentials"}, "ground_state": {"method": "r²SCAN", "program": "our DFT code", "energy_above_hull_meV_per_atom": 0, "magnetic_order": "none"}, "notes_on_the_results": {"notes": ["VASP then ran HSE06 on three of the defect's structures and on the perfect cell, with the atoms held. Those are the states that were stable in r²SCAN or might become so, and the hybrid hasn't tested any other charge. The valence-band top is the perfect cell's highest level, moved by r²SCAN's step from its k-point to the true top, and the gap of 5.7 eV is HSE06's by our DFT code.", "As the Fermi level rises through the gap, the defect's charge goes from +1 to −1. (+1/−1) lies 3.44 eV above the valence-band top and 2.26 eV below the conduction-band bottom. It takes more than one electron at once (negative U), and there the charge 0 lies 1.46 eV higher.", "Counting from the valence-band top, the study from r²SCAN's energies, in the same gap, has (+1/−1) at 3.30 eV.", "At a charge of +1, it has 1 O at 1.03 Å. At a charge of −1, it has 5 La at 2.39 to 2.90 Å and 6 O at 2.51 to 2.82 Å.", "Much of the conduction-band bottom lies on La, whose 4f levels r²SCAN misplaces, so the defect's levels are less sure than usual.", "HSE06 often makes so wide a gap too narrow, by a few tenths of an eV or, in the widest, by over 2 eV, so levels may lie further from one edge or both than is given, and one just inside the true gap may be missed."]}, "run_times": {"this_property": ["Our DFT code, r²SCAN single point (52 atoms, 12 k-points): 14 s on 4 vCPUs (AMD EPYC).", "Our DFT code, HSE06 single point with band energies (52 atoms, 8 k-points, bands at 2 k-points): 5.4 min on 32 vCPUs (AMD EPYC).", "Our DFT code, r²SCAN single point with band energies (52 atoms, 30 k-points, bands at 4 k-points): 11 s on 16 vCPUs (AMD EPYC).", "Our DFT code, r²SCAN DFPT Γ-point phonons, permittivity and Born charges with their ground state (52 atoms, 12 k-points, further k-points of its own for the field's response): 3.9 min on 16 vCPUs (Intel Xeon).", "pydefect, finite-size charge corrections, 13 runs: 2 to 6 s each on 4 vCPUs, summing to 47 s.", "Its runs, timed or not, include those on the perfect crystal, and the semilocal search for the defect's structures."]}}